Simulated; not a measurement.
{"material": "amorphous Sr₀.₈Dy₀.₂O₁.₁ on GaN", "family": "amorphous insulators on GaN and silicon carbide", "design": {"channel": "GaN", "host": "Sr", "guest": "Dy", "share": 0.2, "nitrogen": 0}, "what": "one periodic stack of partly crystallised Sr₀.₈Dy₀.₂O₁.₁ and GaN(0001), with two interfaces", "formula": "Dy10Ga120Sr40H18N120O64", "method": "Quenched from the melt with the learned potential PET-MAD, and partly relaxed in r²SCAN (our DFT code) with the channel's inner planes held. The barriers use this stack's line-up, HSE06 edges for the channel, and dielectric-dependent PBE0 edges for the vibrating glass. The channel is two mirrored halves, whose backs are capped with hydrogen and face each other across a gap.", "check_against_measurements": {"summary": "Barriers for holes were compared with 18 photoemission values from three groups, mostly of simple oxides on GaN. A change of insulator within one group's values was 0.63 eV off, against 1.03 eV for predicting no change, but among the metal oxides alone it was hardly better than predicting no change. Barriers for electrons failed the same check (1.6 eV off, no better than no change), and oxynitrides, the interface's own dipole and the other properties are unchecked.", "properties": {"barrier for holes": {"bar": "missed, with an error in a change of 0.63 eV, where 0.5 was allowed and predicting no change gives 1.03", "least_change_taken_as_resolved": "0.65 eV"}}, "failed": {"barrier for electrons": "an error in a change of 1.63 eV, against a bar of 0.50 and 1.60 for predicting no change"}}, "known_limit": "Against 12 measured cases on GaN and SiC, ten of this method's conduction edges were within about 0.8 eV, as often high as low. MgO's was about 3 eV too low, and that of an oxide of Al and Ti 1.5 eV too high. So a change in the barrier for electrons between insulators was no better than predicting none. Where our DFT code holds a lanthanide's 4f shell in the core, it uses pslibrary's PAW files with an added f projector. That projector was set by agreement with VASP, so a repeat in VASP isn't wholly independent.", "caveats": ["The learned potential treated Dy as Y. DFT has Dy with its 4f shell in the core, so the edges leave out any 4f levels.", "By our own rule, a cell is partly crystallised if its cations' strongest Bragg peak is over half a perfect crystal's. Glassy ones have 0.15 to 0.4 of it, and some lie between.", "The hybrid's gaps of these glasses can miss those of real films by about 2 eV either way. Silica's is 9.9 eV against a measured 8.9 (Afanas'ev and Stesmans, 2000), and MgO's barriers on GaN are 2.3 eV for holes and 0.1 for electrons, against a measured 1.2 and 2.8 (Supardan and colleagues, 2019)."], "quench_ps": 13.8, "partly_crystallised": true, "strongest_bragg_peak_of_the_cations": 0.509, "barriers_ev": {"electrons": 1.292, "holes": 0.098}, "r2scan_gap_at_one_k_point_ev": 1.387, "largest_force_left_ev_angstrom": 0.527, "structure_from_learned_potential": {"lattice_angstrom": [[9.567, 5.524, 0.0], [-9.567, 5.524, 0.0], [0.0, 0.0, 52.398]], "sites_fractional": [["Ga", 0.009, 0.491, 0.5379], ["Ga", 0.166, 0.8379, 0.5381], ["Ga", 0.0026, 0.0063, 0.5365], ["Ga", 0.1793, 0.3346, 0.5384], ["Ga", 0.3435, 0.6782, 0.5392], ["Ga", 0.3361, 0.1637, 0.5253], ["Ga", 0.4981, 0.4996, 0.5252], ["Ga", 0.6769, 0.8327, 0.535], ["Ga", 0.5041, 0.0035, 0.5369], ["Ga", 0.6702, 0.3388, 0.5356], ["Ga", 0.8475, 0.6632, 0.5367], ["Ga", 0.8267, 0.1621, 0.5364], ["N", 0.1707, 0.6696, 0.5258], ["N", 0.3353, 0.9961, 0.5224], ["N", 0.1717, 0.1694, 0.5223], ["N", 0.3335, 0.5061, 0.5234], ["N", 0.5094, 0.8384, 0.5241], ["N", 0.5017, 0.3336, 0.5207], ["N", 0.6735, 0.6603, 0.523], ["N", 0.8366, 0.0023, 0.5227], ["N", 0.6662, 0.1704, 0.5231], ["N", 0.8433, 0.4966, 0.5234], ["N", 0.0009, 0.8374, 0.5239], ["N", 0.0059, 0.3242, 0.5244], ["Ga", 0.1665, 0.6667, 0.4876], ["Ga", 0.3333, 0.9951, 0.4849], ["Ga", 0.1635, 0.1671, 0.485], ["Ga", 0.3287, 0.5008, 0.4854], ["Ga", 0.5009, 0.8337, 0.4868], ["Ga", 0.5026, 0.3332, 0.4831], ["Ga", 0.6715, 0.6697, 0.485], ["Ga", 0.8341, 0.0013, 0.486], ["Ga", 0.6668, 0.1666, 0.4862], ["Ga", 0.8357, 0.4998, 0.4864], ["Ga", 0.0006, 0.8343, 0.4866], ["Ga", 0.9998, 0.3318, 0.487], ["N", 0.0, 0.5, 0.4737], ["N", 0.1667, 0.8333, 0.4737], ["N", 0.0, 0.0, 0.4737], ["N", 0.1667, 0.3333, 0.4737], ["N", 0.3333, 0.6667, 0.4737], ["N", 0.3333, 0.1667, 0.4737], ["N", 0.5, 0.5, 0.4737], ["N", 0.6667, 0.8333, 0.4737], ["N", 0.5, 0.0, 0.4737], ["N", 0.6667, 0.3333, 0.4737], ["N", 0.8333, 0.6667, 0.4737], ["N", 0.8333, 0.1667, 0.4737], ["Ga", 0.0, 0.5, 0.4363], ["Ga", 0.1667, 0.8333, 0.4363], ["Ga", 0.0, 0.0, 0.4363], ["Ga", 0.1667, 0.3333, 0.4363], ["Ga", 0.3333, 0.6667, 0.4363], ["Ga", 0.3333, 0.1667, 0.4363], ["Ga", 0.5, 0.5, 0.4363], ["Ga", 0.6667, 0.8333, 0.4363], ["Ga", 0.5, 0.0, 0.4363], ["Ga", 0.6667, 0.3333, 0.4363], ["Ga", 0.8333, 0.6667, 0.4363], ["Ga", 0.8333, 0.1667, 0.4363], ["N", 0.1667, 0.6667, 0.4241], ["N", 0.3333, 1.0, 0.4241], ["N", 0.1667, 0.1667, 0.4241], ["N", 0.3333, 0.5, 0.4241], ["N", 0.5, 0.8333, 0.4241], ["N", 0.5, 0.3333, 0.4241], ["N", 0.6667, 0.6667, 0.4241], ["N", 0.8333, 1.0, 0.4241], ["N", 0.6667, 0.1667, 0.4241], ["N", 0.8333, 0.5, 0.4241], ["N", 0.0, 0.8333, 0.4241], ["N", 1.0, 0.3333, 0.4241], ["Ga", 0.1667, 0.6667, 0.3868], ["Ga", 0.3333, 1.0, 0.3868], ["Ga", 0.1667, 0.1667, 0.3868], ["Ga", 0.3333, 0.5, 0.3868], ["Ga", 0.5, 0.8333, 0.3868], ["Ga", 0.5, 0.3333, 0.3868], ["Ga", 0.6667, 0.6667, 0.3868], ["Ga", 0.8333, 1.0, 0.3868], ["Ga", 0.6667, 0.1667, 0.3868], ["Ga", 0.8333, 0.5, 0.3868], ["Ga", 0.0, 0.8333, 0.3868], ["Ga", 1.0, 0.3333, 0.3868], ["N", 0.0, 0.5, 0.3746], ["N", 0.1667, 0.8333, 0.3746], ["N", 0.0, 0.0, 0.3746], ["N", 0.1667, 0.3333, 0.3746], ["N", 0.3333, 0.6667, 0.3746], ["N", 0.3333, 0.1667, 0.3746], ["N", 0.5, 0.5, 0.3746], ["N", 0.6667, 0.8333, 0.3746], ["N", 0.5, 0.0, 0.3746], ["N", 0.6667, 0.3333, 0.3746], ["N", 0.8333, 0.6667, 0.3746], ["N", 0.8333, 0.1667, 0.3746], ["Ga", 0.0, 0.5, 0.3372], ["Ga", 0.1667, 0.8333, 0.3372], ["Ga", 0.0, 0.0, 0.3372], ["Ga", 0.1667, 0.3333, 0.3372], ["Ga", 0.3333, 0.6667, 0.3372], ["Ga", 0.3333, 0.1667, 0.3372], ["Ga", 0.5, 0.5, 0.3372], ["Ga", 0.6667, 0.8333, 0.3372], ["Ga", 0.5, 0.0, 0.3372], ["Ga", 0.6667, 0.3333, 0.3372], ["Ga", 0.8333, 0.6667, 0.3372], ["Ga", 0.8333, 0.1667, 0.3372], ["N", 0.1667, 0.6667, 0.325], ["N", 0.3333, 1.0, 0.325], ["N", 0.1667, 0.1667, 0.325], ["N", 0.3333, 0.5, 0.325], ["N", 0.5, 0.8333, 0.325], ["N", 0.5, 0.3333, 0.325], ["N", 0.6667, 0.6667, 0.325], ["N", 0.8333, 1.0, 0.325], ["N", 0.6667, 0.1667, 0.325], ["N", 0.8333, 0.5, 0.325], ["N", 0.0, 0.8333, 0.325], ["N", 1.0, 0.3333, 0.325], ["H", 0.3333, 1.0, 0.3055], ["H", 0.1667, 0.1667, 0.3055], ["H", 0.3333, 0.5, 0.3055], ["H", 0.5, 0.8333, 0.3055], ["H", 0.6667, 0.6667, 0.3055], ["H", 0.6667, 0.1667, 0.3055], ["H", 0.8333, 0.5, 0.3055], ["H", 0.0, 0.8333, 0.3055], ["H", 1.0, 0.3333, 0.3055], ["Ga", 0.9895, 0.4904, 0.998], ["Ga", 0.1859, 0.8347, 0.001], ["Ga", 0.0018, 0.0003, 0.0086], ["Ga", 0.176, 0.3508, 0.9971], ["Ga", 0.3343, 0.6774, 0.0015], ["Ga", 0.3285, 0.165, 0.9987], ["Ga", 0.5127, 0.5022, 0.9972], ["Ga", 0.6619, 0.8287, 0.9968], ["Ga", 0.4847, 0.9833, 0.0007], ["Ga", 0.6641, 0.3325, 0.006], ["Ga", 0.8432, 0.6803, 0.9974], ["Ga", 0.8465, 0.1635, 0.9967], ["N", 0.1573, 0.6558, 0.0123], ["N", 0.3366, 0.0073, 0.0139], ["N", 0.1671, 0.176, 0.0117], ["N", 0.347, 0.5115, 0.011], ["N", 0.5043, 0.8341, 0.0137], ["N", 0.495, 0.3288, 0.0126], ["N", 0.6738, 0.6709, 0.0112], ["N", 0.8291, 0.993, 0.0123], ["N", 0.666, 0.1599, 0.0076], ["N", 0.8305, 0.5041, 0.0118], ["N", 0.0158, 0.8378, 0.0129], ["N", 0.0014, 0.3326, 0.0117], ["Ga", 0.1651, 0.6643, 0.0498], ["Ga", 0.3335, 0.0014, 0.0504], ["Ga", 0.1695, 0.1712, 0.0498], ["Ga", 0.3358, 0.5015, 0.0487], ["Ga", 0.5011, 0.8327, 0.0503], ["Ga", 0.4976, 0.3334, 0.05], ["Ga", 0.6673, 0.6673, 0.0483], ["Ga", 0.8295, 0.9985, 0.0499], ["Ga", 0.667, 0.1642, 0.0493], ["Ga", 0.8354, 0.503, 0.0496], ["Ga", 0.0014, 0.8311, 0.0504], ["Ga", 0.0011, 0.3336, 0.0486], ["N", 0.0, 0.5, 0.0618], ["N", 0.1667, 0.8333, 0.0618], ["N", 0.0, 0.0, 0.0618], ["N", 0.1667, 0.3333, 0.0618], ["N", 0.3333, 0.6667, 0.0618], ["N", 0.3333, 0.1667, 0.0618], ["N", 0.5, 0.5, 0.0618], ["N", 0.6667, 0.8333, 0.0618], ["N", 0.5, 0.0, 0.0618], ["N", 0.6667, 0.3333, 0.0618], ["N", 0.8333, 0.6667, 0.0618], ["N", 0.8333, 0.1667, 0.0618], ["Ga", 0.0, 0.5, 0.0991], ["Ga", 0.1667, 0.8333, 0.0991], ["Ga", 0.0, 0.0, 0.0991], ["Ga", 0.1667, 0.3333, 0.0991], ["Ga", 0.3333, 0.6667, 0.0991], ["Ga", 0.3333, 0.1667, 0.0991], ["Ga", 0.5, 0.5, 0.0991], ["Ga", 0.6667, 0.8333, 0.0991], ["Ga", 0.5, 0.0, 0.0991], ["Ga", 0.6667, 0.3333, 0.0991], ["Ga", 0.8333, 0.6667, 0.0991], ["Ga", 0.8333, 0.1667, 0.0991], ["N", 0.1667, 0.6667, 0.1113], ["N", 0.3333, 1.0, 0.1113], ["N", 0.1667, 0.1667, 0.1113], ["N", 0.3333, 0.5, 0.1113], ["N", 0.5, 0.8333, 0.1113], ["N", 0.5, 0.3333, 0.1113], ["N", 0.6667, 0.6667, 0.1113], ["N", 0.8333, 1.0, 0.1113], ["N", 0.6667, 0.1667, 0.1113], ["N", 0.8333, 0.5, 0.1113], ["N", 0.0, 0.8333, 0.1113], ["N", 1.0, 0.3333, 0.1113], ["Ga", 0.1667, 0.6667, 0.1487], ["Ga", 0.3333, 1.0, 0.1487], ["Ga", 0.1667, 0.1667, 0.1487], ["Ga", 0.3333, 0.5, 0.1487], ["Ga", 0.5, 0.8333, 0.1487], ["Ga", 0.5, 0.3333, 0.1487], ["Ga", 0.6667, 0.6667, 0.1487], ["Ga", 0.8333, 1.0, 0.1487], ["Ga", 0.6667, 0.1667, 0.1487], ["Ga", 0.8333, 0.5, 0.1487], ["Ga", 0.0, 0.8333, 0.1487], ["Ga", 1.0, 0.3333, 0.1487], ["N", 0.0, 0.5, 0.1609], ["N", 0.1667, 0.8333, 0.1609], ["N", 0.0, 0.0, 0.1609], ["N", 0.1667, 0.3333, 0.1609], ["N", 0.3333, 0.6667, 0.1609], ["N", 0.3333, 0.1667, 0.1609], ["N", 0.5, 0.5, 0.1609], ["N", 0.6667, 0.8333, 0.1609], ["N", 0.5, 0.0, 0.1609], ["N", 0.6667, 0.3333, 0.1609], ["N", 0.8333, 0.6667, 0.1609], ["N", 0.8333, 0.1667, 0.1609], ["Ga", 0.0, 0.5, 0.1983], ["Ga", 0.1667, 0.8333, 0.1983], ["Ga", 0.0, 0.0, 0.1983], ["Ga", 0.1667, 0.3333, 0.1983], ["Ga", 0.3333, 0.6667, 0.1983], ["Ga", 0.3333, 0.1667, 0.1983], ["Ga", 0.5, 0.5, 0.1983], ["Ga", 0.6667, 0.8333, 0.1983], ["Ga", 0.5, 0.0, 0.1983], ["Ga", 0.6667, 0.3333, 0.1983], ["Ga", 0.8333, 0.6667, 0.1983], ["Ga", 0.8333, 0.1667, 0.1983], ["N", 0.1667, 0.6667, 0.2105], ["N", 0.3333, 1.0, 0.2105], ["N", 0.1667, 0.1667, 0.2105], ["N", 0.3333, 0.5, 0.2105], ["N", 0.5, 0.8333, 0.2105], ["N", 0.5, 0.3333, 0.2105], ["N", 0.6667, 0.6667, 0.2105], ["N", 0.8333, 1.0, 0.2105], ["N", 0.6667, 0.1667, 0.2105], ["N", 0.8333, 0.5, 0.2105], ["N", 0.0, 0.8333, 0.2105], ["N", 1.0, 0.3333, 0.2105], ["H", 0.3333, 1.0, 0.2299], ["H", 0.1667, 0.1667, 0.2299], ["H", 0.3333, 0.5, 0.2299], ["H", 0.5, 0.8333, 0.2299], ["H", 0.6667, 0.6667, 0.2299], ["H", 0.6667, 0.1667, 0.2299], ["H", 0.8333, 0.5, 0.2299], ["H", 0.0, 0.8333, 0.2299], ["H", 1.0, 0.3333, 0.2299], ["O", 0.0429, 0.3733, 0.8558], ["O", 0.5771, 0.7118, 0.6998], ["Sr", 0.5813, 0.8042, 0.8782], ["Dy", 0.6249, 0.2026, 0.5952], ["O", 0.6526, 0.5796, 0.8262], ["O", 0.6053, 0.3812, 0.6786], ["Sr", 0.836, 0.5557, 0.699], ["Sr", 0.9487, 0.8566, 0.5963], ["Sr", 0.2261, 0.0888, 0.8222], ["Dy", 0.9916, 0.2193, 0.5895], ["Dy", 0.5846, 0.341, 0.82], ["O", 0.3757, 0.6312, 0.8074], ["Sr", 0.4041, 0.1114, 0.6557], ["O", 0.2932, 0.962, 0.7523], ["O", 0.8201, 0.2622, 0.9146], ["O", 0.896, 0.7528, 0.9656], ["O", 0.4465, 0.1412, 0.8382], ["O", 0.3276, 0.6458, 0.7492], ["O", 0.9458, 0.4627, 0.9644], ["Sr", 0.2048, 0.3417, 0.8802], ["O", 0.3812, 0.2876, 0.7962], ["Sr", 0.9337, 0.4708, 0.8824], ["O", 0.9022, 0.0966, 0.6811], ["Sr", 0.6685, 0.4658, 0.6387], ["Dy", 0.1312, 0.4653, 0.658], ["Dy", 0.0856, 0.7594, 0.6532], ["Dy", 0.5172, 0.6566, 0.7396], ["O", 0.2141, 0.4107, 0.9641], ["Sr", 0.3144, 0.8492, 0.5996], ["O", 0.7856, 0.1385, 0.5714], ["O", 0.8024, 0.3497, 0.6194], ["O", 0.1661, 0.8807, 0.5716], ["O", 0.3293, 0.8359, 0.976], ["Sr", 0.8037, 0.1633, 0.6465], ["Sr", 0.6967, 0.563, 0.8758], ["Sr", 0.4672, 0.2398, 0.7587], ["O", 0.4903, 0.23, 0.9151], ["O", 0.9977, 0.9254, 0.7994], ["O", 0.4945, 0.9077, 0.9082], ["Sr", 0.3049, 0.5278, 0.6055], ["Sr", 0.5641, 0.1611, 0.8778], ["Dy", 0.6519, 0.9039, 0.5973], ["O", 0.5743, 0.7022, 0.6158], ["O", 0.7844, 0.8728, 0.9036], ["O", 0.8587, 0.0233, 0.6158], ["O", 0.692, 0.9057, 0.835], ["Sr", 0.063, 0.0838, 0.6505], ["O", 0.6269, 0.3546, 0.5683], ["Sr", 0.7248, 0.0179, 0.9296], ["Sr", 0.1859, 0.6416, 0.7136], ["O", 0.1809, 0.438, 0.6973], ["O", 0.7192, 0.8119, 0.5678], ["Sr", 0.1381, 0.5184, 0.8217], ["O", 0.0166, 0.5612, 0.6748], ["O", 0.8952, 0.1457, 0.9644], ["O", 0.9751, 0.6057, 0.736], ["O", 0.2285, 0.3371, 0.5726], ["Sr", 0.9219, 0.1438, 0.8371], ["Sr", 0.047, 0.8227, 0.7626], ["O", 0.1292, 0.9108, 0.9214], ["Sr", 0.3689, 0.6723, 0.9316], ["O", 0.9758, 0.8129, 0.6828], ["O", 0.1051, 0.1288, 0.8551], ["O", 0.0309, 0.0625, 0.5699], ["Sr", 0.4126, 0.431, 0.6894], ["Sr", 0.0863, 0.213, 0.7123], ["Sr", 0.3595, 0.0026, 0.9332], ["O", 0.3804, 0.7028, 0.5731], ["O", 0.8602, 0.6411, 0.5713], ["O", 0.1328, 0.5418, 0.9159], ["O", 0.2924, 0.1294, 0.9651], ["Sr", 0.4927, 0.773, 0.6594], ["Sr", 0.9179, 0.4419, 0.7709], ["Sr", 0.2761, 0.1355, 0.5882], ["O", 0.5685, 0.0069, 0.6258], ["O", 0.6807, 0.3334, 0.7836], ["O", 0.0703, 0.2985, 0.6285], ["Sr", 0.3306, 0.7988, 0.7801], ["O", 0.5587, 0.4767, 0.965], ["O", 0.9949, 0.9908, 0.7364], ["O", 0.8031, 0.5556, 0.915], ["O", 0.6179, 0.8199, 0.9632], ["O", 0.0297, 0.3, 0.7897], ["O", 0.2433, 0.1678, 0.6847], ["O", 0.8967, 0.665, 0.6263], ["O", 0.1807, 0.9725, 0.6272], ["Sr", 0.8264, 0.8818, 0.7021], ["O", 0.1532, 0.6308, 0.6237], ["O", 0.6628, 0.7952, 0.7695], ["O", 0.3469, 0.54, 0.6524], ["O", 0.4343, 0.4324, 0.7396], ["O", 0.4819, 0.2532, 0.6165], ["Dy", 0.0238, 0.3431, 0.9376], ["Sr", 0.6254, 0.5767, 0.5826], ["Sr", 0.7025, 0.3579, 0.9395], ["Sr", 0.0495, 0.0271, 0.9478], ["Dy", 0.6019, 0.7288, 0.8101], ["Sr", 0.3666, 0.3374, 0.9357], ["O", 0.292, 0.8642, 0.6764], ["Sr", 0.2846, 0.4175, 0.7783], ["Sr", 0.6971, 0.6819, 0.9364], ["O", 0.4875, 0.02, 0.5712], ["O", 0.0768, 0.6591, 0.795], ["Sr", 0.0227, 0.6748, 0.9361], ["O", 0.4728, 0.5718, 0.903], ["O", 0.9496, 0.7086, 0.8639], ["O", 0.7146, 0.3774, 0.8555], ["Dy", 0.9534, 0.5422, 0.6006], ["Sr", 0.1935, 0.9629, 0.7089], ["O", 0.1164, 0.2224, 0.9191], ["Sr", 0.8929, 0.0195, 0.7747], ["Sr", 0.0102, 0.9261, 0.8847], ["O", 0.0227, 0.4474, 0.5715], ["Sr", 0.9125, 0.7021, 0.8216]]}, "structure_after_r2scan": {"lattice_angstrom": [[9.567, 5.524, 0.0], [-9.567, 5.524, 0.0], [0.0, 0.0, 52.398]], "sites_fractional": [["Ga", 0.0062, 0.4908, 0.5379], ["Ga", 0.1644, 0.8407, 0.5382], ["Ga", 0.0004, 0.0066, 0.5364], ["Ga", 0.1747, 0.3336, 0.5388], ["Ga", 0.3397, 0.6783, 0.5393], ["Ga", 0.3348, 0.1627, 0.5267], ["Ga", 0.4984, 0.5005, 0.5273], ["Ga", 0.6748, 0.829, 0.5355], ["Ga", 0.5027, 0.0005, 0.5371], ["Ga", 0.6696, 0.3383, 0.5363], ["Ga", 0.844, 0.6625, 0.5362], ["Ga", 0.8232, 0.1609, 0.5362], ["N", 0.1676, 0.6702, 0.5258], ["N", 0.3357, 0.9963, 0.5225], ["N", 0.171, 0.1696, 0.5227], ["N", 0.3326, 0.5054, 0.5241], ["N", 0.5079, 0.8359, 0.5241], ["N", 0.5006, 0.3336, 0.5217], ["N", 0.6727, 0.6602, 0.5225], ["N", 0.833, 0.0002, 0.5229], ["N", 0.6628, 0.1695, 0.5231], ["N", 0.841, 0.4956, 0.5234], ["N", 0.9992, 0.838, 0.5237], ["N", 0.003, 0.3236, 0.5243], ["Ga", 0.1661, 0.6669, 0.4878], ["Ga", 0.3335, 0.9957, 0.4852], ["Ga", 0.164, 0.1672, 0.4854], ["Ga", 0.3294, 0.501, 0.486], ["Ga", 0.5009, 0.8335, 0.487], ["Ga", 0.5024, 0.3335, 0.484], ["Ga", 0.6705, 0.6689, 0.4852], ["Ga", 0.8334, 0.0007, 0.4862], ["Ga", 0.6662, 0.1666, 0.4864], ["Ga", 0.8353, 0.4995, 0.4865], ["Ga", 0.0003, 0.8343, 0.4867], ["Ga", 0.9996, 0.3317, 0.4871], ["N", 0.0, 0.5, 0.4737], ["N", 0.1667, 0.8333, 0.4737], ["N", 0.0, 0.0, 0.4737], ["N", 0.1667, 0.3333, 0.4737], ["N", 0.3333, 0.6667, 0.4737], ["N", 0.3333, 0.1667, 0.4737], ["N", 0.5, 0.5, 0.4737], ["N", 0.6667, 0.8333, 0.4737], ["N", 0.5, 0.0, 0.4737], ["N", 0.6667, 0.3333, 0.4737], ["N", 0.8333, 0.6667, 0.4737], ["N", 0.8333, 0.1667, 0.4737], ["Ga", 0.0, 0.5, 0.4363], ["Ga", 0.1667, 0.8333, 0.4363], ["Ga", 0.0, 0.0, 0.4363], ["Ga", 0.1667, 0.3333, 0.4363], ["Ga", 0.3333, 0.6667, 0.4363], ["Ga", 0.3333, 0.1667, 0.4363], ["Ga", 0.5, 0.5, 0.4363], ["Ga", 0.6667, 0.8333, 0.4363], ["Ga", 0.5, 0.0, 0.4363], ["Ga", 0.6667, 0.3333, 0.4363], ["Ga", 0.8333, 0.6667, 0.4363], ["Ga", 0.8333, 0.1667, 0.4363], ["N", 0.1667, 0.6667, 0.4241], ["N", 0.3333, 1.0, 0.4241], ["N", 0.1667, 0.1667, 0.4241], ["N", 0.3333, 0.5, 0.4241], ["N", 0.5, 0.8333, 0.4241], ["N", 0.5, 0.3333, 0.4241], ["N", 0.6667, 0.6667, 0.4241], ["N", 0.8333, 1.0, 0.4241], ["N", 0.6667, 0.1667, 0.4241], ["N", 0.8333, 0.5, 0.4241], ["N", 0.0, 0.8333, 0.4241], ["N", 1.0, 0.3333, 0.4241], ["Ga", 0.1667, 0.6667, 0.3868], ["Ga", 0.3333, 1.0, 0.3868], ["Ga", 0.1667, 0.1667, 0.3868], ["Ga", 0.3333, 0.5, 0.3868], ["Ga", 0.5, 0.8333, 0.3868], ["Ga", 0.5, 0.3333, 0.3868], ["Ga", 0.6667, 0.6667, 0.3868], ["Ga", 0.8333, 1.0, 0.3868], ["Ga", 0.6667, 0.1667, 0.3868], ["Ga", 0.8333, 0.5, 0.3868], ["Ga", 0.0, 0.8333, 0.3868], ["Ga", 1.0, 0.3333, 0.3868], ["N", 0.0, 0.5, 0.3746], ["N", 0.1667, 0.8333, 0.3746], ["N", 0.0, 0.0, 0.3746], ["N", 0.1667, 0.3333, 0.3746], ["N", 0.3333, 0.6667, 0.3746], ["N", 0.3333, 0.1667, 0.3746], ["N", 0.5, 0.5, 0.3746], ["N", 0.6667, 0.8333, 0.3746], ["N", 0.5, 0.0, 0.3746], ["N", 0.6667, 0.3333, 0.3746], ["N", 0.8333, 0.6667, 0.3746], ["N", 0.8333, 0.1667, 0.3746], ["Ga", 0.0, 0.5, 0.3372], ["Ga", 0.1667, 0.8333, 0.3372], ["Ga", 0.0, 0.0, 0.3372], ["Ga", 0.1667, 0.3333, 0.3372], ["Ga", 0.3333, 0.6667, 0.3372], ["Ga", 0.3333, 0.1667, 0.3372], ["Ga", 0.5, 0.5, 0.3372], ["Ga", 0.6667, 0.8333, 0.3372], ["Ga", 0.5, 0.0, 0.3372], ["Ga", 0.6667, 0.3333, 0.3372], ["Ga", 0.8333, 0.6667, 0.3372], ["Ga", 0.8333, 0.1667, 0.3372], ["N", 0.1667, 0.6667, 0.325], ["N", 0.3333, 1.0, 0.325], ["N", 0.1667, 0.1667, 0.325], ["N", 0.3333, 0.5, 0.325], ["N", 0.5, 0.8333, 0.325], ["N", 0.5, 0.3333, 0.325], ["N", 0.6667, 0.6667, 0.325], ["N", 0.8333, 1.0, 0.325], ["N", 0.6667, 0.1667, 0.325], ["N", 0.8333, 0.5, 0.325], ["N", 0.0, 0.8333, 0.325], ["N", 1.0, 0.3333, 0.325], ["H", 0.3333, 1.0, 0.3055], ["H", 0.1667, 0.1667, 0.3055], ["H", 0.3333, 0.5, 0.3055], ["H", 0.5, 0.8333, 0.3055], ["H", 0.6667, 0.6667, 0.3055], ["H", 0.6667, 0.1667, 0.3055], ["H", 0.8333, 0.5, 0.3055], ["H", 0.0, 0.8333, 0.3055], ["H", 1.0, 0.3333, 0.3055], ["Ga", 0.9881, 0.4935, 0.9979], ["Ga", 0.1871, 0.8388, 0.9997], ["Ga", 0.9998, 0.9989, 0.0064], ["Ga", 0.1716, 0.3512, 0.9974], ["Ga", 0.3296, 0.6608, 0.0022], ["Ga", 0.325, 0.1657, 0.9981], ["Ga", 0.512, 0.5006, 0.9979], ["Ga", 0.6581, 0.8302, 0.9972], ["Ga", 0.4764, 0.9795, 0.999], ["Ga", 0.6645, 0.333, 0.0056], ["Ga", 0.8412, 0.6818, 0.9975], ["Ga", 0.8444, 0.1645, 0.997], ["N", 0.1603, 0.6591, 0.0115], ["N", 0.3348, 0.0097, 0.0139], ["N", 0.1631, 0.1759, 0.0114], ["N", 0.3452, 0.5031, 0.0124], ["N", 0.4947, 0.8294, 0.013], ["N", 0.4946, 0.3276, 0.0126], ["N", 0.6714, 0.6721, 0.0114], ["N", 0.828, 0.9934, 0.0122], ["N", 0.6632, 0.1585, 0.0076], ["N", 0.8291, 0.5058, 0.0122], ["N", 0.0154, 0.8381, 0.0127], ["N", 0.9987, 0.335, 0.0119], ["Ga", 0.1651, 0.6652, 0.0492], ["Ga", 0.3334, 0.0018, 0.05], ["Ga", 0.1682, 0.1703, 0.0493], ["Ga", 0.3354, 0.4999, 0.0493], ["Ga", 0.5001, 0.8328, 0.0497], ["Ga", 0.4973, 0.3328, 0.0497], ["Ga", 0.6672, 0.6675, 0.0483], ["Ga", 0.8303, 0.9985, 0.0495], ["Ga", 0.6661, 0.1634, 0.0487], ["Ga", 0.8349, 0.5031, 0.0495], ["Ga", 0.0019, 0.832, 0.0499], ["Ga", 0.0006, 0.3338, 0.0486], ["N", 0.0, 0.5, 0.0618], ["N", 0.1667, 0.8333, 0.0618], ["N", 0.0, 0.0, 0.0618], ["N", 0.1667, 0.3333, 0.0618], ["N", 0.3333, 0.6667, 0.0618], ["N", 0.3333, 0.1667, 0.0618], ["N", 0.5, 0.5, 0.0618], ["N", 0.6667, 0.8333, 0.0618], ["N", 0.5, 0.0, 0.0618], ["N", 0.6667, 0.3333, 0.0618], ["N", 0.8333, 0.6667, 0.0618], ["N", 0.8333, 0.1667, 0.0618], ["Ga", 0.0, 0.5, 0.0991], ["Ga", 0.1667, 0.8333, 0.0991], ["Ga", 0.0, 0.0, 0.0991], ["Ga", 0.1667, 0.3333, 0.0991], ["Ga", 0.3333, 0.6667, 0.0991], ["Ga", 0.3333, 0.1667, 0.0991], ["Ga", 0.5, 0.5, 0.0991], ["Ga", 0.6667, 0.8333, 0.0991], ["Ga", 0.5, 0.0, 0.0991], ["Ga", 0.6667, 0.3333, 0.0991], ["Ga", 0.8333, 0.6667, 0.0991], ["Ga", 0.8333, 0.1667, 0.0991], ["N", 0.1667, 0.6667, 0.1113], ["N", 0.3333, 1.0, 0.1113], ["N", 0.1667, 0.1667, 0.1113], ["N", 0.3333, 0.5, 0.1113], ["N", 0.5, 0.8333, 0.1113], ["N", 0.5, 0.3333, 0.1113], ["N", 0.6667, 0.6667, 0.1113], ["N", 0.8333, 1.0, 0.1113], ["N", 0.6667, 0.1667, 0.1113], ["N", 0.8333, 0.5, 0.1113], ["N", 0.0, 0.8333, 0.1113], ["N", 1.0, 0.3333, 0.1113], ["Ga", 0.1667, 0.6667, 0.1487], ["Ga", 0.3333, 1.0, 0.1487], ["Ga", 0.1667, 0.1667, 0.1487], ["Ga", 0.3333, 0.5, 0.1487], ["Ga", 0.5, 0.8333, 0.1487], ["Ga", 0.5, 0.3333, 0.1487], ["Ga", 0.6667, 0.6667, 0.1487], ["Ga", 0.8333, 1.0, 0.1487], ["Ga", 0.6667, 0.1667, 0.1487], ["Ga", 0.8333, 0.5, 0.1487], ["Ga", 0.0, 0.8333, 0.1487], ["Ga", 1.0, 0.3333, 0.1487], ["N", 0.0, 0.5, 0.1609], ["N", 0.1667, 0.8333, 0.1609], ["N", 0.0, 0.0, 0.1609], ["N", 0.1667, 0.3333, 0.1609], ["N", 0.3333, 0.6667, 0.1609], ["N", 0.3333, 0.1667, 0.1609], ["N", 0.5, 0.5, 0.1609], ["N", 0.6667, 0.8333, 0.1609], ["N", 0.5, 0.0, 0.1609], ["N", 0.6667, 0.3333, 0.1609], ["N", 0.8333, 0.6667, 0.1609], ["N", 0.8333, 0.1667, 0.1609], ["Ga", 0.0, 0.5, 0.1983], ["Ga", 0.1667, 0.8333, 0.1983], ["Ga", 0.0, 0.0, 0.1983], ["Ga", 0.1667, 0.3333, 0.1983], ["Ga", 0.3333, 0.6667, 0.1983], ["Ga", 0.3333, 0.1667, 0.1983], ["Ga", 0.5, 0.5, 0.1983], ["Ga", 0.6667, 0.8333, 0.1983], ["Ga", 0.5, 0.0, 0.1983], ["Ga", 0.6667, 0.3333, 0.1983], ["Ga", 0.8333, 0.6667, 0.1983], ["Ga", 0.8333, 0.1667, 0.1983], ["N", 0.1667, 0.6667, 0.2105], ["N", 0.3333, 1.0, 0.2105], ["N", 0.1667, 0.1667, 0.2105], ["N", 0.3333, 0.5, 0.2105], ["N", 0.5, 0.8333, 0.2105], ["N", 0.5, 0.3333, 0.2105], ["N", 0.6667, 0.6667, 0.2105], ["N", 0.8333, 1.0, 0.2105], ["N", 0.6667, 0.1667, 0.2105], ["N", 0.8333, 0.5, 0.2105], ["N", 0.0, 0.8333, 0.2105], ["N", 1.0, 0.3333, 0.2105], ["H", 0.3333, 1.0, 0.2299], ["H", 0.1667, 0.1667, 0.2299], ["H", 0.3333, 0.5, 0.2299], ["H", 0.5, 0.8333, 0.2299], ["H", 0.6667, 0.6667, 0.2299], ["H", 0.6667, 0.1667, 0.2299], ["H", 0.8333, 0.5, 0.2299], ["H", 0.0, 0.8333, 0.2299], ["H", 1.0, 0.3333, 0.2299], ["O", 0.0131, 0.3585, 0.8547], ["O", 0.5357, 0.6763, 0.7007], ["Sr", 0.5849, 0.8122, 0.88], ["Dy", 0.6089, 0.1893, 0.5955], ["O", 0.5944, 0.5541, 0.8299], ["O", 0.5574, 0.3435, 0.6816], ["Sr", 0.7898, 0.5328, 0.7013], ["Sr", 0.9363, 0.8571, 0.5955], ["Sr", 0.1767, 0.0587, 0.82], ["Dy", 0.9716, 0.2113, 0.5903], ["Dy", 0.5333, 0.3227, 0.8202], ["O", 0.3298, 0.6192, 0.8082], ["Sr", 0.367, 0.0944, 0.6584], ["O", 0.2474, 0.9447, 0.7534], ["O", 0.8125, 0.2693, 0.9176], ["O", 0.8901, 0.7609, 0.966], ["O", 0.3958, 0.1225, 0.8384], ["O", 0.283, 0.626, 0.7476], ["O", 0.9344, 0.4693, 0.9649], ["Sr", 0.1662, 0.3075, 0.8772], ["O", 0.3333, 0.2695, 0.797], ["Sr", 0.8992, 0.4514, 0.8822], ["O", 0.8607, 0.0689, 0.6819], ["Sr", 0.6712, 0.4242, 0.6437], ["Dy", 0.0925, 0.4522, 0.6559], ["Dy", 0.0394, 0.7393, 0.6533], ["Dy", 0.469, 0.6254, 0.7403], ["O", 0.2119, 0.4441, 0.9665], ["Sr", 0.2933, 0.8473, 0.6011], ["O", 0.7747, 0.1376, 0.5705], ["O", 0.7951, 0.3283, 0.6186], ["O", 0.17, 0.9023, 0.5707], ["O", 0.3262, 0.8619, 0.9732], ["Sr", 0.7735, 0.1366, 0.6465], ["Sr", 0.641, 0.5188, 0.8776], ["Sr", 0.418, 0.2218, 0.7592], ["O", 0.4776, 0.2455, 0.9124], ["O", 0.9439, 0.8874, 0.7995], ["O", 0.4852, 0.9165, 0.9081], ["Sr", 0.2829, 0.526, 0.6044], ["Sr", 0.5196, 0.1357, 0.8755], ["Dy", 0.6209, 0.893, 0.595], ["O", 0.542, 0.699, 0.6158], ["O", 0.7898, 0.891, 0.9073], ["O", 0.8314, 0.0115, 0.6145], ["O", 0.6553, 0.8894, 0.8356], ["Sr", 0.0264, 0.0661, 0.6515], ["O", 0.6337, 0.356, 0.5696], ["Sr", 0.7112, 0.0271, 0.9312], ["Sr", 0.1417, 0.6177, 0.7121], ["O", 0.129, 0.4123, 0.6947], ["O", 0.7028, 0.7979, 0.5685], ["Sr", 0.1168, 0.5548, 0.8292], ["O", 0.9509, 0.53, 0.6715], ["O", 0.8973, 0.1527, 0.9648], ["O", 0.9359, 0.5784, 0.7363], ["O", 0.2159, 0.3336, 0.5732], ["Sr", 0.8862, 0.1345, 0.8336], ["Sr", 0.0008, 0.7929, 0.763], ["O", 0.1161, 0.9114, 0.9184], ["Sr", 0.3532, 0.6819, 0.9312], ["O", 0.9276, 0.7851, 0.683], ["O", 0.0578, 0.0984, 0.8539], ["O", 0.0163, 0.0615, 0.5697], ["Sr", 0.369, 0.4083, 0.6887], ["Sr", 0.0453, 0.1956, 0.7134], ["Sr", 0.3449, 0.014, 0.9321], ["O", 0.3653, 0.7062, 0.5733], ["O", 0.8648, 0.6454, 0.5702], ["O", 0.1166, 0.5498, 0.916], ["O", 0.2826, 0.1393, 0.9645], ["Sr", 0.4801, 0.7538, 0.6578], ["Sr", 0.8757, 0.4125, 0.7726], ["Sr", 0.2568, 0.1399, 0.5908], ["O", 0.5427, 0.9926, 0.6257], ["O", 0.6363, 0.3258, 0.7845], ["O", 0.0478, 0.2807, 0.6295], ["Sr", 0.2896, 0.7789, 0.7783], ["O", 0.5541, 0.4774, 0.9654], ["O", 0.9513, 0.9633, 0.7362], ["O", 0.785, 0.5571, 0.9146], ["O", 0.6119, 0.828, 0.9639], ["O", 0.9692, 0.25, 0.787], ["O", 0.2012, 0.1458, 0.6853], ["O", 0.8432, 0.6392, 0.623], ["O", 0.1461, 0.9589, 0.6277], ["Sr", 0.7822, 0.8564, 0.7029], ["O", 0.1181, 0.6236, 0.6229], ["O", 0.6091, 0.7616, 0.771], ["O", 0.3103, 0.5316, 0.6517], ["O", 0.3703, 0.4007, 0.7402], ["O", 0.4701, 0.2397, 0.6178], ["Dy", 0.0165, 0.356, 0.9382], ["Sr", 0.6359, 0.5761, 0.59], ["Sr", 0.685, 0.3612, 0.9394], ["Sr", 0.0252, 0.0269, 0.9426], ["Dy", 0.5535, 0.7075, 0.8118], ["Sr", 0.3577, 0.3524, 0.9353], ["O", 0.2327, 0.8399, 0.6772], ["Sr", 0.2273, 0.3948, 0.7806], ["Sr", 0.6869, 0.6884, 0.9371], ["O", 0.4866, 0.0028, 0.5717], ["O", 0.0327, 0.6349, 0.7951], ["Sr", 0.0074, 0.6774, 0.9348], ["O", 0.4767, 0.5871, 0.9056], ["O", 0.9262, 0.6734, 0.8613], ["O", 0.6728, 0.3506, 0.8548], ["Dy", 0.9281, 0.5283, 0.599], ["Sr", 0.1446, 0.9405, 0.7101], ["O", 0.1149, 0.243, 0.9202], ["Sr", 0.8433, 0.9866, 0.7744], ["Sr", 0.981, 0.8917, 0.8813], ["O", 0.0162, 0.4454, 0.5715], ["Sr", 0.8525, 0.6619, 0.8207]]}, "definitions": "The barrier for holes is the channel's valence edge less the insulator's, and that for electrons is the insulator's conduction edge less the channel's. By our own rule, the glass's valence edge passes over one filled level for every 20 anions, which in oxides usually puts it 0.2 to 0.7 eV under the highest, and with nitrogen can put it further. Its conduction edge passes over up to as many empty levels that are spread over fewer than ten atoms.", "run_times": ["r²SCAN and HSE06 on the channel's crystal in our DFT code (4 atoms): 11 s on 16 vCPUs (Intel Xeon).", "melt, quench and vibrations of the glass with PET-MAD, 6 runs (105 atoms): 1,818 to 2,003 s each on 4 vCPUs (AMD EPYC).", "r²SCAN relaxation of the glass in our DFT code, 6 runs (105 atoms): 245 to 2,579 s each on 16 vCPUs (Intel Xeon).", "levels of the glass in our DFT code, once with HSE06 and twice with dielectric-dependent PBE0, 6 runs (105 atoms): 452 to 1,452 s each on 16 vCPUs (Intel Xeon).", "melt and quench of the insulator on the channel with PET-MAD, 10 runs (282 atoms): 1,209 to 2,496 s each on 16 vCPUs (AMD EPYC).", "r²SCAN relaxation of the stack in our DFT code, 10 runs (372 atoms): 518 to 2,574 s each on 16 vCPUs (Intel Xeon)."]}